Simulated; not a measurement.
{"formula": "Ca3In2Sb4", "space_group": "Pnnm", "property": "refractive index and optical absorption", "method": {"name": "r²SCAN with spin–orbit coupling, by independent particles, with the shift that would give HSE06's gap without the coupling, and without excitons, local fields or phonons", "program": "dft"}, "notes": ["Optical spectrum by independent particles, in the DFT code with r²SCAN and spin–orbit coupling, on the structure that r²SCAN+rVV10 relaxed, without excitons, local fields or phonons. Each transition is smeared by 0.1 eV, which limits how well an onset is placed.", "The remaining notes are on the crystal's structure and ground state.", "The ground state's two gaps alone don't show whether spin–orbit coupling has inverted the bands.", "With spin–orbit coupling a gap in r²SCAN+rVV10 is usually too narrow, unless the bands are inverted, so it needn't be nearer the real one than the gap without."], "caution": "Some of these results are doubtful; see the notes after them.", "values": {"refractive_index_at_589_nm": null, "onset_of_direct_absorption_at_1_per_μm_eV": null}, "structure": {"cell": {"a": 6.951, "b": 17.062, "c": 4.649}, "sites": [["Ca", "2a", 0, 0, 0], ["Ca", "4g", 0.2825, 0.1939, 0], ["In", "4g", 0.1443, 0.41, 0], ["Sb", "4g", 0.2207, 0.8251, 0], ["Sb", "4g", 0.2601, 0.5711, 0]], "relaxed_in": "r²SCAN+rVV10", "starting_structure": "a calculated one from the Alexandria database"}, "ground_state": {"method": "r²SCAN+rVV10", "program": "dft", "energy_above_hull_meV_per_atom": 4, "magnetic_order": "none"}, "notes_on_the_results": {"notes": ["Since the unshifted direct gap with the coupling is so narrow, none of the figures in these notes is given as a value.", "Every transition is moved up by 0.17 eV, which without the coupling would make the least direct gap 0.45 eV, as in HSE06. The coupling narrows r²SCAN's least direct gap by 0.17 eV, to 0.11 eV, which the shift makes 0.28 eV. It narrows r²SCAN's band gap by 0.15 eV, and the same change turns the 0.42 eV in HSE06 into 0.27 eV.", "Averaged over polarisations, absorption reaches 1 per μm (10⁴ cm⁻¹) at 0.28 eV, which is 0.01 eV above the band gap of 0.27 eV, and 10 per μm at 1.92 eV. At 589 nm (2.10 eV) it is 18 per μm.", "Some polarisation reaches 1 per μm at 0.28 eV, and at 0.73 eV all of them do, a spread of 0.45 eV. By axis, it is first reached at 0.28 eV along a, 0.28 eV along b and 0.73 eV along c. In between, the strongest absorption falls back to 1.4 per μm, at 0.47 eV.", "Up to 7 eV, the mean ε₂, smoothed by 0.1 eV, has a peak of 21 at 3.2 eV.", "With the ions held, the mean permittivity is 15.21 in the static limit, for a long-wave index of 3.90 and a birefringence of 0.546. At 589 nm the mean refractive index is 4.42 (4.27 along a, 4.63 along b and 4.36 along c), with a birefringence of 0.359. That photon's energy lies above the direct gap, so the index there is the real part of a complex one, and can change fast with the wavelength. The mean index rises by 0.3921 from 656 to 486 nm, for an Abbe number of 8.7, which doesn't count, since the crystal absorbs at or near those wavelengths.", "Sunlight (AM1.5G) offers 69.0 mA/cm² above the band gap of 0.27 eV, of which a film 500 nm thick on a mirror, with no reflection at its front, absorbs 64.5. With only the radiative loss of a perfect absorber with that gap, the film's efficiency would be 3.4%.", "Without the coupling, by the same functional and shift, absorption would reach 1 per μm at 0.66 eV, which is 0.24 eV above its band gap of 0.42 eV; the spread between polarisations would be 0.43 eV; at 589 nm the absorption would be 20 per μm and the index 4.42; the film's efficiency would be 9.7%.", "The shift exceeds the unshifted direct gap with the coupling, so the strength of the absorption near the edge is uncertain. With the coupling the unshifted direct gap is under 0.15 eV. In this sum one k-point at so narrow a gap stands for its whole cell of the mesh, or is missed, so the absorption near the edge and the permittivity can be out several times over.", "The remaining notes are on the crystal's structure and ground state.", "In r²SCAN+rVV10, a gap as narrow as this crystal's is often half the real one, or less."], "on_the_method": {"known_error": "Our tests don't cover a spectrum that fails its checks."}}, "run_times": {"this_property": ["r²SCAN single point, 2 runs (18 atoms): 5 s (16 k-points) and 41 s (80 k-points) on 4 vCPUs.", "r²SCAN single point with band energies (18 atoms, 48 k-points, bands at 53 k-points): 13 s on 16 vCPUs (AMD EPYC).", "r²SCAN single point with band energies, 4 runs (18 atoms, 48 k-points): from 35 s (bands at 11 k-points) to 63 s (bands at 7 k-points) on 4 vCPUs (Intel Xeon), summing to 3.0 min.", "HSE06 single point with band energies, 2 runs (18 atoms, 24 k-points, bands at 4 k-points): 49 to 62 s each on 32 vCPUs (Intel Xeon).", "r²SCAN+SOC single point with band energies (18 atoms, 24 k-points, with a search for the band edges over many further k-points): 19 s on 16 vCPUs (AMD EPYC).", "r²SCAN+SOC ground state and band symmetries (18 atoms, 48 k-points): 6.0 min on 16 vCPUs (Intel Xeon).", "r²SCAN+SOC single point with independent-particle optics (18 atoms, 96 k-points, 768-point k-mesh for the optics, 484 bands): 10 min on 16 vCPUs (AMD EPYC).", "r²SCAN single point with independent-particle optics (18 atoms, 96 k-points, 768-point k-mesh for the optics, 242 bands): 76 s on 16 vCPUs (AMD EPYC).", "r²SCAN single point with independent-particle optics (18 atoms, 72 k-points, 242 bands, k·p interpolation between the k-points): 4.8 min on 4 vCPUs (Intel Xeon).", "Together these used 6.4 vCPU-hours."]}}